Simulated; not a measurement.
{"formula": "C12H11Cl2HgNO3", "space_group": "P-1", "property": "effective masses", "method": {"name": "r²SCAN+rVV10 without spin–orbit coupling or phonons, as the bare bands' conductivity masses, averaged over each edge's carriers at 300 K", "program": "The DFT code and BoltzTraP2 26.3.1"}, "notes": ["A carrier's mass is the harmonic mean over directions.", "The distance to the next band is the least at one k-point, among the states within 0.1 eV of the edge.", "A density-of-states mass gives the effective density of states at 300 K, and can lie under the conductivity mass where a band isn't parabolic.", "Values are capped at 50 mₑ. A heavier mass is only rough, and the interpolation's noise can make it far too light.", "Coordinates of k are in the reciprocal axes of the conventional cell.", "The remaining notes are on the crystal's structure and ground state.", "In a crystal of molecules, the gap in r²SCAN+rVV10 was typically 35 to 45% narrower than by G₀W₀ in our tests."], "values": {"electron_mass_mₑ": 6.2, "electron_masses_by_direction_mₑ": {"along a": 2.1, "at 12° from [01−1]": "over 50", "at 20° from [1−1−1]": "over 50"}, "electron_density_of_states_mass_mₑ": 7.6, "effective_density_of_conduction_states_at_300_K_per_cm3": 5.2e+20, "conduction_bottom_at": "zone-boundary point k = (0.5, 0, 0.5)", "distance_to_the_next_conduction_band_eV": 0.4, "hole_mass_mₑ": 17, "hole_masses_by_direction_mₑ": {"at 9° from [10−1]": 13, "at 25° from a": 14, "at 10° from b": 36}, "hole_density_of_states_mass_mₑ": 8.7, "effective_density_of_valence_states_at_300_K_per_cm3": 6.4e+20, "valence_top_at": "zone-boundary point k = (0.5, 0, 0.5)", "distance_to_the_next_valence_band_eV": 0.09}, "structure": {"cell": {"a": 7.047, "b": 9.527, "c": 10.587, "alpha": 72.25, "beta": 76.83, "gamma": 72.54}, "sites": [["N", "2i", 0.1427, 0.1096, 0.076], ["H", "2i", 0.0932, 0.2167, 0.5498], ["H", "2i", 0.0915, 0.5612, 0.3617], ["H", "2i", 0.1683, 0.0219, 0.477], ["H", "2i", 0.2525, 0.2437, 0.9008], ["H", "2i", 0.2979, 0.5924, 0.1378], ["H", "2i", 0.2977, 0.3138, 0.6808], ["H", "2i", 0.3504, 0.9876, 0.5802], ["H", "2i", 0.3563, 0.4237, 0.5142], ["H", "2i", 0.4292, 0.0291, 0.7937], ["H", "2i", 0.4177, 0.7649, 0.9252], ["H", "2i", 0.4826, 0.6146, 0.365], ["Hg", "2i", 0.0277, 0.3335, 0.1714], ["C", "2i", -0.0018, 0.8009, 0.3523], ["C", "2i", 0.012, 0.9448, 0.2779], ["C", "2i", 0.1034, 0.6738, 0.3013], ["C", "2i", 0.1317, 0.9669, 0.1489], ["C", "2i", 0.2181, 0.6901, 0.177], ["C", "2i", 0.2325, 0.8369, 0.0981], ["C", "2i", 0.2332, 0.9431, 0.565], ["C", "2i", 0.2463, 0.1278, 0.9537], ["C", "2i", 0.3245, 0.7896, 0.5365], ["C", "2i", 0.3407, 0.8615, 0.967], ["C", "2i", 0.346, 0.0069, 0.8943], ["C", "2i", 0.4179, 0.3415, 0.6008], ["O", "2i", 0.087, 0.9265, 0.6811], ["O", "2i", 0.269, 0.6752, 0.5956], ["O", "2i", 0.4742, 0.7999, 0.4343], ["Cl", "2i", 0.2636, 0.5054, 0.9214], ["Cl", "2i", 0.2935, 0.2671, 0.2999]], "relaxed_in": "r²SCAN+rVV10", "starting_structure": "a measured one from the Crystallography Open Database"}, "ground_state": {"method": "r²SCAN+rVV10", "program": "dft", "energy_above_hull_meV_per_atom": 239, "magnetic_order": "none"}, "notes_on_the_results": {"notes": ["Electrons, whose edge lies at the zone-boundary point k = (0.5, 0, 0.5): 2.12 mₑ along a, 150 at 12° from [01−1] and 460 at 20° from [1−1−1], with a harmonic mean of 6.24. Their density-of-states mass, with all bands and valleys, is 7.58 mₑ. At the edge's own wavevector, the next band lies 0.65 eV higher. Among the states within 0.1 eV of the edge, that vertical distance falls to about 0.40 eV.", "The remaining notes are on the crystal's structure and ground state.", "Its volume ends 5% smaller than in the measured structure from which it began. The calculation leaves out thermal and zero-point expansion."], "on_the_method": {"known_error": "We have no test on crystals of molecules or on bands as narrow as its electrons' and holes', whose masses depend strongly on the functional, and whose real carriers often hop as small polarons."}}, "run_times": {"this_property": ["r²SCAN+rVV10 single point with band energies, 4 runs (60 atoms, 18 k-points): from 17 s (bands at 46 k-points) to 1.7 min (bands at 320 k-points) on 16 vCPUs, summing to 4.3 min.", "BoltzTraP2, band interpolation and Boltzmann transport (60 atoms, 5 bands, 305 irreducible k-points): 3 s on 4 vCPUs (Intel Xeon).", "Together these used 70 vCPU-minutes."]}}